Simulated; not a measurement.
{"formula": "GaTiTaO6", "space_group": "P4_2nm", "property": "dielectric response", "method": {"name": "r²SCAN perturbation theory, at 0 K", "program": "dft", "known_error": "In our tests against measurements, in r²SCAN, electronic permittivities over 5, in transition metals' compounds, were typically 16% too high (12 crystals)."}, "notes": ["The indices and the reflectance, at normal incidence, hold well below the gap and above the vibrations, and the polarisability is by Clausius and Mossotti's relation. A single permittivity is a mean over directions, and the single index and the reflectance follow from the mean electronic permittivity. The principal indices are listed lowest first, and the birefringence is their spread.", "Tensors have x along a and y in the plane of a and b, and a Born tensor is that of the atom at its site's listed position, with a row for each direction of the field. An element's sites are numbered in the structure's order.", "The listed frequencies are harmonic, at Γ and transverse, with each degenerate set given once, and a negative one is imaginary. Stability away from Γ wasn't calculated.", "The values leave out spin–orbit coupling.", "The remaining notes are on the crystal's structure and ground state.", "The gap in r²SCAN is typically 20 to 30% too narrow, by our tests."], "values": {"static_permittivity": null, "electronic_permittivity": 5.48, "ionic_permittivity": null, "refractive_index": 2.34, "principal_refractive_indices": [2.29, 2.29, 2.439], "birefringence": 0.149, "reflectance_below_the_gap": 0.161, "electronic_polarisability_Å3_per_formula_unit": 13.7, "static_permittivity_tensor": null, "electronic_permittivity_tensor": [[5.24, 0, 0], [0, 5.24, 0], [0, 0, 5.95]], "born_charges_e": [{"site": "Ga", "mean": 3.83, "tensor": [[3.71, -0.47, 0], [-0.47, 3.71, 0], [0, 0, 4.07]]}, {"site": "Ti", "mean": 6.18, "tensor": [[5.87, -0.78, 0], [-0.78, 5.87, 0], [0, 0, 6.82]]}, {"site": "Ta", "mean": 7.33, "tensor": [[6.95, -0.8, 0], [-0.8, 6.95, 0], [0, 0, 8.08]]}, {"site": "O1", "mean": -2.93, "tensor": [[-3.05, -1.68, 0.54], [-1.68, -3.05, 0.54], [0.55, 0.55, -2.71]]}, {"site": "O2", "mean": -2.8, "tensor": [[-2.25, -0.92, 0.08], [-0.92, -2.25, 0.08], [0.07, 0.07, -3.89]]}, {"site": "O3", "mean": -2.94, "tensor": [[-2.98, -1.64, -0.65], [-1.64, -2.98, -0.65], [-0.59, -0.59, -2.88]]}], "infrared_active_frequencies_cm-1": [-25, 126, 187, 214, 234, 255, 280, 282, 308, 322, 358, 398, 404, 465, 494, 496, 518, 550, 587, 640, 694, 813], "permittivity_that_each_adds": null, "other_optical_frequencies_cm-1": [128, 147, 227, 241, 252, 342, 377, 386, 439, 448, 538, 629, 690, 717, 848], "highest_polar_longitudinal_frequency_cm-1": 823}, "structure": {"cell": {"a": 4.624, "c": 8.992}, "sites": [["Ga", "2a", 0, 0, 0], ["Ti", "2a", 0, 0, 0.332], ["Ta", "2a", 0, 0, 0.666], ["O", "4c", 0.1953, 0.1953, 0.1673], ["O", "4c", 0.1955, 0.1955, 0.4982], ["O", "4c", 0.199, 0.199, 0.8321]], "relaxed_in": "r²SCAN", "starting_structure": "a calculated one from the Materials Project"}, "ground_state": {"method": "r²SCAN", "program": "dft", "energy_above_hull_meV_per_atom": 24, "magnetic_order": "none"}, "notes_on_the_results": {"notes": ["The static permittivity is too unsure to count as a result. A vibration at Γ is imaginary, at 25i cm⁻¹, so in r²SCAN the crystal would distort, unless zero-point motion or heat holds it. The ions' response holds only at a minimum. Moving the atoms along the vibration at 25i cm⁻¹ would lower the space group to Cm or Pc, or further, depending on how its components are combined. From the electrons and the real vibrations alone, the static permittivity would be 53.6 in the plane of a and b and 53.3 along c, with a mean of 53.5. That leaves out a polar vibration that came out imaginary or at zero, so a real crystal's value may be far higher for a field along that vibration's dipole.", "The lowest optical vibration's kinetic energy is 73% Ta and 27% Ti, and the highest one's 98% O."]}, "run_times": {"this_property": ["r²SCAN DFPT Γ-point phonons, permittivity and Born charges with their ground state (18 atoms, 72 k-points, further k-points of its own for the field's response): 1.8 min on 4 vCPUs (Intel Xeon 6975P-C).", "r²SCAN DFPT Γ-point phonons with their ground state (18 atoms, 294 k-points): 92 s on 16 vCPUs (AMD EPYC).", "Together these used 32 vCPU-minutes."]}}